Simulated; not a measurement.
{"formula": "PtCu7", "space_group": "Fm-3m", "property": "optical response and colour of a metal", "method": {"name": "r²SCAN", "program": "dft", "known_error": "In our tests on 21 metals, its reflectance near 633 nm missed the measured one by 4 percentage points in the median, but by 19 to 28 in copper, TiN and AuAl₂, and in an earlier test by 38 in VN."}, "notes": ["The spectrum is that of independent particles, without local fields or spin–orbit coupling. The free electrons' damping isn't calculated, but taken as 0.1 eV. The transitions between bands are smeared by 0.1 eV, and their lifetimes, which would smooth peaks and dips, are left out.", "A reflectance is a flat surface's at normal incidence, and the colour is that of its mirror reflection in daylight. They and ε are means over polarisations. The film is free-standing and has that mean ε, and the sunlight is AM1.5G. The sphere is far smaller than the wavelength, and a value for a range is a mean over photon energy.", "r²SCAN puts the filled d bands of Cu too high, so any transitions from them begin too low, in a true metal by some tenths of an eV.", "The lowest plasmon is taken as the first energy at which ε₁ rises through zero with an ε₂ under 2, or under 5 if that zero is sharp."], "values": {"unscreened_plasma_energy_of_free_electrons_eV": 6.2, "lowest_plasmon_eV": null, "interband_onset_eV": null, "reflectance_percent": {"450 nm": 62, "550 nm": 69, "633 nm": 71, "650 nm": 71}, "permittivity_at_633_nm": {"ε1": -15, "ε2": 17}, "interband_ε2": {"0.5 eV": 37, "0.75 eV": 92, "1 eV": 46, "1.25 eV": 29, "1.5 eV": 23, "2 eV": 16, "3 eV": 7.6, "5 eV": 4.9}, "plasmonic_quality_−ε1/ε2_at_633_nm": 0.85, "colour_CIELAB": {"L*": 87, "a*": -1, "b*": 6, "C*": 6}, "sunlight_absorbed_by_an_opaque_piece_percent": 27, "daylight_through_a_10_nm_film_percent": 27, "absorption_of_a_small_sphere_in_water_um2_per_um3": {"400 to 700 nm": 21, "700 to 1350 nm": 3.3}, "mean_interband_ε2_from_800_to_2500_nm": 48}, "structure": {"cell": {"a": 7.275}, "sites": [["Pt", "4a", 0, 0, 0], ["Cu", "4b", 0.5, 0.5, 0.5], ["Cu", "24d", 0, 0.25, 0.25]], "relaxed_in": "r²SCAN", "starting_structure": "a calculated one from the Alexandria database"}, "ground_state": {"method": "r²SCAN", "program": "dft", "energy_above_hull_meV_per_atom": 0, "magnetic_order": "none"}, "notes_on_the_results": {"notes": ["The mean ε₁ first rises through zero at 4.98 eV, but with an ε₂ of 4.9 that is too damped to count as a plasmon. With such a loss a zero counts only if its width is under a fifth of its energy, and this one's width is 2.90 eV. The mean ε has no plasmon up to 24 eV.", "Up to 8 eV, the mean ε₂ of the transitions between bands has local peaks of 95 at 0.8 eV and 6.0 at 5.3 eV. It is already over 1 at 0.3 eV, the lowest energy that is looked at, so no onset is given.", "Between 0.5 and 5 eV, a small sphere of it in water absorbs with its most prominent peak at 4.60 eV, where its cross-section for each volume is 83 μm² per μm³ and ε is −1.3 + 4.9i. The sphere's plasmon needs ε₁ near −3.5 and a small ε₂."]}, "run_times": {"this_property": ["r²SCAN single point with independent-particle optics (8 atoms, 9×9×9 k-mesh, 114 bands, k·p interpolation between the k-points): 45 s on 4 vCPUs (AMD EPYC)."]}}